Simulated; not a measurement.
{"formula": "CuScSnTeSe2", "space_group": "Cmcm", "property": "relaxed structure and formation energy", "method": {"name": "r²SCAN", "program": "dft", "known_error": "On compounds other than oxides and halides in our tests, it missed measured formation enthalpies by 0.06 eV per atom and volumes by 1.6% on average. Its competing phases and elements may have used any of our builds. Put on one zero, their energies agreed within 0.13 meV per atom in nine of ten, but about one magnetic run in fifty ended in another state."}, "notes": ["A learned potential took the relaxation's first steps, and DFT finished it. No distortion of lower symmetry was looked for, except any that an order of spins or orbitals brings, so the crystal may be unstable against one.", "The hull is built from a list of measured and predicted phases of these elements, in the same method. Most of those were relaxed by a learned potential and then loosely by DFT, which in a few left the potential's cell as it was.", "In our tests the cohesive energies of 22 transition metals missed by 0.4 eV per atom on average, and a compound carries its elements' errors in proportion.", "Our list of phases has no other structure of this formula, so none was compared.", "r²SCAN puts Cu's and Ag's filled d levels too high, so such a compound's gap is typically 0.6 to 1.1 eV too narrow, and can close."], "caution": "Some of these results are doubtful; see the notes after them.", "structure": {"cell": {"a": 3.977, "b": 13.568, "c": 10.701}, "sites": [["Cu", "4c", 0, 0.4671, 0.25], ["Sc", "4a", 0, 0, 0], ["Sn", "4c", 0, 0.7875, 0.25], ["Te", "4c", 0, 0.0924, 0.25], ["Se", "8f", 0, 0.3685, 0.061]], "relaxed_in": "r²SCAN", "before_relaxation": {"source": "a calculated one from the Open Quantum Materials Database", "space_group": "Cmcm", "cell": {"a": 3.976, "b": 13.715, "c": 10.642}, "sites": [["Cu", "4c", 0, 0.4656, 0.25], ["Sc", "4a", 0, 0, 0], ["Sn", "4c", 0, 0.7908, 0.25], ["Te", "4c", 0, 0.0922, 0.25], ["Se", "8f", 0, 0.3676, 0.0576]]}}, "values": {"formation_energy_eV_per_atom": -0.856, "energy_above_hull_meV_per_atom": 110, "cohesive_energy_eV_per_atom": 3.94, "band_gap_eV": 0.08, "gap_is_direct": false, "least_direct_gap_eV": 0.69, "density_g_per_cm3": 5.9, "volume_Å3_per_atom": 24.06, "magnetic_order": "none", "formation_energy_with_spin_orbit_eV_per_atom": -0.848, "band_gap_with_spin_orbit_eV": 0.0, "states_at_fermi_level_with_spin_orbit_per_eV_per_atom": 0.009, "dimensions_of_bonding": 3, "is_polar": false, "nearest_neighbours_Å": {"Cu–Se": 2.42, "Cu–Te": 2.62, "Sc–Se": 2.75, "Sn–Se": 3.04}, "neighbours": {"Cu": "2 Se at 2.42 Å, 2 Te at 2.62 Å and 2 Sn at 3.15 Å [CuSe₂Te₂ tetrahedron, angles 99 to 113°]", "Sc": "4 Se at 2.75 Å and 2 Te at 2.95 Å [ScSe₄Te₂ octahedron, angles 87 to 93°]", "Sn": "4 Se at 3.04 Å, 2 Cu at 3.15 Å and 2 Te at 3.31 Å [SnSe₄Te₂ trigonal prism]", "Te": "2 Cu at 2.62 Å (99° apart), 2 Sc at 2.95 Å and 2 Sn at 3.31 Å", "Se": "1 Cu at 2.42 Å, 2 Sc at 2.75 Å and 2 Sn at 3.04 Å"}, "shortest_distances_of_other_pairs_Å": {"Cu–Sc": 3.36, "Sc–Sn": 3.93, "Cu–Cu": 3.98, "Sc–Sc": 3.98, "Sn–Sn": 3.98}, "lowest_mixture_of_other_formulas": [{"formula": "Sc2Se3", "space_group": "Fddd", "share_of_atoms": 0.417, "formation_energy_eV_per_atom": -1.97, "structure_is_from": "the Materials Project"}, {"formula": "Cu5Sn2Te7", "space_group": "C2", "share_of_atoms": 0.233, "formation_energy_eV_per_atom": -0.181, "structure_is_from": "the Materials Project"}, {"formula": "SnSe", "space_group": "Pnma", "share_of_atoms": 0.167, "formation_energy_eV_per_atom": -0.455, "structure_is_from": "the Materials Project"}, {"formula": "SnTe", "space_group": "R3m", "share_of_atoms": 0.1, "formation_energy_eV_per_atom": -0.265, "structure_is_by_analogy": true}, {"formula": "Cu", "share_of_atoms": 0.083}], "energy_above_that_mixture_meV_per_atom": 110}, "notes_on_the_results": {"notes": ["The values with spin–orbit coupling rest on a further run, with no atom moved. All the others leave it out. The states at the Fermi level that it has with the coupling are averaged over about 0.1 eV, and the mesh of k-points doesn't resolve so few.", "With a gap as narrow as this crystal's, r²SCAN can put the wrong valley lowest, as it does in Ge.", "Through its 2 Te and 2 Se, Cu shares edges with 4 Sc and 3 Sn, and corners with 2 Cu (Cu–Te–Cu 99°) and 2 Sn. Through its 2 Te and 4 Se, Sc shares edges with 4 Cu, 2 Sc and 2 Sn, and corners with 2 Sc (Sc–Te–Sc 130°) and 8 Sn. Through its 2 Te and 4 Se, Sn shares faces with 2 Sn, edges with 3 Cu and 2 Sc, and corners with 2 Cu and 8 Sc.", "The formation energy is relative to fcc Cu, hcp Sc (ferromagnetic in r²SCAN, unlike the real metal; the moments lower that metal by about 40 meV per Sc atom), grey Sn, trigonal Te and trigonal Se.", "No lower state came from starting with parallel spins.", "The band gap is indirect, from the zone-boundary point k = (0, 1, 0) to a point near k = (0.35, 1, 0). The least direct gap lies at the zone-boundary point k = (0, 1, 0). Here k is in the reciprocal axes of the conventional cell.", "With spin–orbit coupling any gap is at most 0.03 eV."]}, "run_times": {"relaxation_and_ground_state": ["The learned potential PET-MAD, first guess at the structure, which DFT may not use (12 atoms): 9 s on 4 vCPUs (AMD EPYC).", "r²SCAN single point, 5 runs (12 atoms): from 16 s (108 k-points, light settings) to 31 s (108 k-points, spin-polarised, light settings) on 4 vCPUs (AMD EPYC), summing to 1.8 min.", "r²SCAN relaxation, 2 runs (12 atoms): 16 s (324 k-points, 2 steps) and 19 s (144 k-points, 7 steps) on 16 vCPUs (AMD EPYC).", "r²SCAN single point with band energies (12 atoms, 160 k-points, bands at 161 k-points): 20 s on 16 vCPUs (AMD EPYC).", "r²SCAN single point with band energies, 3 runs (12 atoms, 160 k-points): from 20 s (bands at 5 k-points) to 31 s (bands at 26 k-points) on 4 vCPUs (AMD EPYC), summing to 78 s.", "r²SCAN+SOC single point with band energies (12 atoms, 96 k-points, bands at 12 k-points): 24 s on 16 vCPUs (AMD EPYC).", "r²SCAN+SOC single point with density of states (12 atoms, 96 k-points, 768-point k-mesh for the density of states): 5.0 min on 16 vCPUs (Intel Xeon).", "Together these used 1.9 vCPU-hours."]}}